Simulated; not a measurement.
{"formula": "Y2FeRh2Ir2B4", "space_group": "Fmmm", "property": "orbital make-up of the electronic states", "method": {"name": "r²SCAN, with Löwdin's projections of the states", "program": "our DFT code", "known_error": "In our tests on 61 crystals, our DFT code and VASP agreed within 0.05 eV on a centre and 1 point on a share nine times in ten, but another choice of orbitals often changes a share by 10 to 60% of itself, and typically moves a centre by 0.1 eV, or by 0.3 for an early metal's d and 0.7 for a metal's p."}, "notes": ["Our DFT code projects the states on free atoms' orbitals, made orthogonal by Löwdin's method, and our own script averages over energy, so counts and shares are approximate.", "A shell's centre is the mean energy of the middle 80% of its filled states, over all its element's atoms, and its marks are the means around their 10% and 90% points. Its count includes its share of the bonds, so a formally empty shell has one too.", "Energies are from the Fermi level, and states are counted down to −12 eV, or −17 for Y 4d and B 2p. A shell may have gaps between its marks, so its centre is a mean and needn't be a level. Weight in a distant band can pull a mark far out, and the centre too.", "Densities of states are of both spins, and are converged to about 5%, except beside narrow peaks and in dips. Those at the Fermi level are averaged over about 0.1 eV, so beside a steep edge they take in its tail.", "The rest of the states lies in shells that aren't named, such as most elements' outer s, or in no orbital, as between the atoms. Most metals' empty p shells aren't projected on, so their neighbours' counts and shares take in part of that weight.", "The d shell of Y is wide enough to take in part of the neighbours' states, so its weight in the filled states and at the Fermi level can be too high.", "These states are calculated without spin–orbit coupling, which would split Ir 5d.", "The remaining notes are on the crystal's structure and ground state.", "r²SCAN puts the magnetic metals Cr, Fe and Co too low in energy beside many of their compounds, so one that has been made can seem unstable, most of all where that element is among its competing phases."], "structure": {"cell": {"a": 5.402, "b": 9.416, "c": 11.299}, "sites": [["Y", "8i", 0, 0, 0.362], ["Fe", "4a", 0, 0, 0], ["Rh", "8e", 0.25, 0.25, 0], ["Ir", "8f", 0.25, 0.25, 0.25], ["B", "16m", 0, 0.1467, 0.1305]], "relaxed_in": "r²SCAN", "starting_structure": "a calculated one from the Open Quantum Materials Database"}, "values": {"filled_shells": {"Y 4d": {"electrons_per_atom": 1.9, "centre_eV": -3.2, "lower_mark_eV": -7.7, "upper_mark_eV": -0.7}, "Fe 3d": {"electrons_per_atom": 6.9, "centre_eV": -1.65, "lower_mark_eV": -4.3, "upper_mark_eV": -0.5}, "Rh 4d": {"electrons_per_atom": 8.2, "centre_eV": -3.25, "lower_mark_eV": -6.1, "upper_mark_eV": -1.2}, "Ir 5d": {"electrons_per_atom": 7.8, "centre_eV": -4.16, "lower_mark_eV": -7.3, "upper_mark_eV": -1.6}, "B 2p": {"electrons_per_atom": 2.5, "centre_eV": -4.25, "lower_mark_eV": -6.9, "upper_mark_eV": -1.4}}, "states_at_the_fermi_level_per_eV_per_atom": 0.18, "mean_states_per_eV_per_atom_in_ranges_from_the_fermi_level": {"−1.5 to 0 eV": 0.63, "−0.3 to 0 eV": 0.2, "0 to 0.3 eV": 0.19, "0 to 1.5 eV": 0.42}, "shares_at_the_fermi_level_percent": {"Y 4d": 27, "Fe 3d": 25, "B 2p": 15, "Rh 4d": 12, "Ir 5d": 11, "the rest": 9}, "states_at_the_fermi_level_per_eV_per_atom_of_its_element": {"Y 4d": 0.27, "Fe 3d": 0.49, "Rh 4d": 0.12, "Ir 5d": 0.11, "B 2p": 0.075}}, "ground_state": {"method": "r²SCAN", "program": "our DFT code", "energy_above_hull_meV_per_atom": 46, "magnetic_order": "none"}, "notes_on_the_results": {"notes": ["Within 1.5 eV of the Fermi level the density of states, per eV and atom and averaged over about 0.1 eV, is highest (1.26) at the lower end of that range. Within 1.5 eV of the Fermi level it is lowest (0.18) at the Fermi level."]}, "run_times": {"this_property": ["Our DFT code, r²SCAN single point with density of states (11 atoms, 8×8×8 k-mesh, 15×15×15 k-mesh for the density of states): 33 s on 16 vCPUs (AMD EPYC)."]}}